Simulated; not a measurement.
{"formula": "TlAg2CoF8", "space_group": "P2/m", "property": "orbital make-up of the electronic states", "method": {"name": "r²SCAN+U (U = 2.3 eV on Co), with Löwdin's projections of the states", "program": "our DFT code", "known_error": "In our tests on eleven compounds of Cr to Ni, VASP's U, which acts on other orbitals than our DFT code's, gave the d states 1 to 9 points more of the valence edge, in one made the lowest empty state another band's, and moved the d states' centre up by up to 0.4 eV and the anion's p down by up to 0.6 in the five where those were compared, while another choice of orbitals often changes a share by 10 to 60% of itself."}, "notes": ["Our DFT code projects the states on free atoms' orbitals, made orthogonal by Löwdin's method, and our own script averages over energy, so counts and shares are approximate.", "A shell's centre is the mean energy of the middle 80% of its filled states, over all its element's atoms, and its marks are the means around their 10% and 90% points. Its count includes its share of the bonds, so a formally empty shell has one too.", "What a shell has below the lowest energy that is counted, as in the 2s bands of N, O and F, is left out, so its count can be short.", "Energies are from the valence-band top, and states are counted down to −12 eV, or −17 for Tl 6s. A shell may have gaps between its marks, so its centre is a mean and needn't be a level. Weight in a distant band can pull a mark far out, and the centre too.", "The U lowers the filled states of the shell that it acts on and raises the empty ones, so these figures depend on its size.", "The shares of the highest filled and the lowest empty state are means over any states that are degenerate with them. Those within 0.3 eV can differ, since a flatter band nearby can outweigh that state.", "The rest of the states lies in shells that aren't named, such as most elements' outer s, or in no orbital, as between the atoms. Most metals' empty p shells aren't projected on, so their neighbours' counts and shares take in part of that weight.", "These states are calculated without spin–orbit coupling, which would split Tl 6p.", "The remaining notes are on the crystal's structure and ground state.", "In our tests on five chlorides and bromides, the gap in r²SCAN with a U was up to 1.5 eV too narrow. We have tested no fluoride, whose gap may be several eV too narrow.", "r²SCAN+U can choose the wrong magnetic order, or give one to a crystal that really has none."], "caution": "The crystal's structure or ground state is in some doubt; see the notes after the results.", "values": {"filled_shells": {"Tl 6s": {"electrons_per_atom": 0.7, "centre_eV": -6.65, "lower_mark_eV": -7.1, "upper_mark_eV": -2.8}, "Tl 6p": {"electrons_per_atom": 0.5, "centre_eV": -4.71, "lower_mark_eV": -5.7, "upper_mark_eV": -3.0}, "Ag 4d": {"electrons_per_atom": 9.9, "centre_eV": -0.81, "lower_mark_eV": -2.7, "upper_mark_eV": -0.1}, "Co 3d": {"electrons_per_atom": 6.7, "centre_eV": -5.6, "lower_mark_eV": -7.7, "upper_mark_eV": -2.2}, "F 2p": {"electrons_per_atom": 5.6, "centre_eV": -4.0, "lower_mark_eV": -6.0, "upper_mark_eV": -2.6}}, "shares_within_0.3_eV_of_the_valence_band_top_percent": {"Ag 4d": 79, "F 2p": 18, "Co 3d": 2, "the rest": 1}, "shares_within_0.3_eV_of_the_conduction_band_bottom_percent": {"Co 3d": 80, "F 2p": 13, "Ag 4d": 5, "the rest": 1}, "shares_of_the_highest_filled_state_percent": {"Ag 4d": 78, "F 2p": 19, "Co 3d": 1, "the rest": 1}, "shares_of_the_lowest_empty_state_percent": {"Co 3d": 82, "F 2p": 13, "Ag 4d": 4, "the rest": 1}}, "structure": {"cell": {"a": 5.081, "b": 6.66, "c": 5.326, "beta": 91.05}, "sites": [["Tl", "1a", 0, 0, 0], ["Ag", "2l", 0.5, 0.2729, 0.5], ["Co", "1b", 0, 0.5, 0], ["F", "2m", 0.3193, 0, 0.2567], ["F", "2n", 0.2871, 0.5, 0.2118], ["F", "4o", 0.1532, 0.2742, 0.8027]], "relaxed_in": "r²SCAN+U (U = 2.3 eV on Co)", "starting_structure": "a calculated one from the Alexandria database"}, "ground_state": {"method": "r²SCAN+U", "program": "our DFT code", "energy_above_hull_meV_per_atom": 34, "magnetic_order": "antiferromagnetic"}, "notes_on_the_results": {"notes": ["The remaining notes are on the crystal's structure and ground state.", "The electrons with a U may settle in several states, and this is the lowest that a search found in this cell."]}, "run_times": {"this_property": ["Our DFT code, r²SCAN+U single point with density of states (24 atoms, 96 k-points, 539-point k-mesh for the density of states, spin-polarised): 1.9 min on 16 vCPUs (Intel Xeon)."]}}